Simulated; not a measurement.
{"formula": "BaLa4S5", "space_group": "C2/m", "property": "relaxed structure and formation energy", "method": {"name": "r²SCAN+rVV10", "program": "dft"}, "notes": ["A learned potential took the relaxation's first steps, and DFT finished it. No distortion of lower symmetry was looked for, except any that an order of spins or orbitals brings, so the crystal may be unstable against one.", "The hull is built from a list of measured and predicted phases of these elements, in the same method. Most of those were relaxed by a learned potential and then loosely by DFT, which in a few left the potential's cell as it was.", "The states at the Fermi level are averaged over about 0.1 eV.", "A label such as La1 counts that element's sites, in the structure's order.", "The formation energy is relative to bcc Ba, double hcp La and orthorhombic S₈.", "Our list of phases has no other structure of this formula, so none was compared."], "values": {"formation_energy_eV_per_atom": -2.435, "energy_above_hull_meV_per_atom": 27, "cohesive_energy_eV_per_atom": 5.89, "band_gap_eV": 0.0, "states_at_fermi_level_per_eV_per_atom": 0.49, "unenhanced_sommerfeld_coefficient_mJ_per_K2_per_mol_of_atoms": 1.14, "density_g_per_cm3": 5.37, "volume_Å3_per_atom": 26.38, "magnetic_order": "none", "dimensions_of_bonding": 3, "is_polar": false, "nearest_neighbours_Å": {"La–S": 2.92, "Ba–S": 3.06}, "neighbours": {"Ba": "6 S (2 at 3.06 and 4 at 3.09 Å) [BaS₆ octahedron, angles 86 to 94°]", "La1": "6 S at 2.92 to 3.01 Å [LaS₆ octahedron, angles 85 to 94°]", "La2": "6 S at 2.92 to 3.00 Å [LaS₆ octahedron, angles 87 to 93°]", "S1": "6 La (2 at 2.93 and 4 at 2.94 Å)", "S2": "5 La (1 at 2.92, 2 at 2.96 and 2 at 2.97 Å) and 1 Ba at 3.06 Å", "S3": "4 La (2 at 2.92, 1 at 3.00 and 1 at 3.01 Å) and 2 Ba at 3.09 Å"}, "lowest_mixture_of_other_formulas": [{"formula": "LaS", "space_group": "Fm-3m", "share_of_atoms": 0.8, "formation_energy_eV_per_atom": -2.466, "structure_is_from": "the Materials Project"}, {"formula": "BaS", "space_group": "Fm-3m", "share_of_atoms": 0.2, "formation_energy_eV_per_atom": -2.448, "structure_is_from": "the Materials Project"}], "energy_above_that_mixture_meV_per_atom": 27}, "structure": {"cell": {"a": 13.989, "b": 4.2, "c": 10.322, "beta": 119.55}, "sites": [["Ba", "2a", 0, 0, 0], ["La", "4i", 0.1999, 0, 0.7911], ["La", "4i", 0.4033, 0, 0.5993], ["S", "2c", 0, 0, 0.5], ["S", "4i", 0.2027, 0, 0.3107], ["S", "4i", 0.39, 0, 0.1041]], "relaxed_in": "r²SCAN+rVV10", "before_relaxation": {"source": "a calculated one from the Alexandria database", "space_group": "C2/m", "cell": {"a": 14.072, "b": 4.202, "c": 10.378, "beta": 119.68}, "sites": [["Ba", "2a", 0, 0, 0], ["La", "4i", 0.2005, 0, 0.7916], ["La", "4i", 0.4032, 0, 0.5994], ["S", "2c", 0, 0, 0.5], ["S", "4i", 0.2035, 0, 0.3118], ["S", "4i", 0.3893, 0, 0.1052]]}}, "notes_on_the_results": {"notes": ["Through its 6 S, Ba shares edges with 2 Ba and 10 La, and corners with 6 La. Through its 6 S, La1 shares edges with 3 Ba and 9 La, and corners with 2 Ba and 4 La (La–S–La 173 to 180°). Through its 6 S, La2 shares edges with 2 Ba and 10 La, and corners with 1 Ba and 5 La (La–S–La 173 to 180°).", "The relaxed crystal is itself among the listed phases, one from Alexandria.", "No lower state came from starting with parallel spins."], "on_the_method": {"known_error": "On compounds with a large volume per atom in our tests, it missed measured formation enthalpies by 0.06 eV per atom and volumes by 1.7% on average. Its competing phases and elements may have used any of our builds. Put on one zero, their energies agreed within 0.13 meV per atom in nine of ten, but about one magnetic run in fifty ended in another state."}}, "run_times": {"relaxation_and_ground_state": ["The learned potential PET-MAD, first guess at the structure, which DFT may not use (10 atoms): 12 s on 4 vCPUs (AMD EPYC).", "r²SCAN+rVV10 single point, 2 runs (10 atoms): 14 s (120 k-points, light settings) and 15 s (36 k-points, spin-polarised) on 4 vCPUs (AMD EPYC).", "r²SCAN+rVV10 single point, 3 runs (10 atoms): from 8 s (120 k-points, spin-polarised, light settings) to 12 s (400 k-points) on 16 vCPUs (AMD EPYC), summing to 30 s.", "r²SCAN+rVV10 relaxation (10 atoms, 144 k-points, 5 steps): 13 s on 16 vCPUs (AMD EPYC).", "r²SCAN+rVV10 single point with band energies (10 atoms, 200 k-points, bands at 241 k-points): 12 s on 16 vCPUs (AMD EPYC).", "Together these used 17 vCPU-minutes."]}}